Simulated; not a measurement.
{"material": "P-3m1 Mg(OH)₂(0001) on Fm-3m Al(111)", "what": "A dielectric film's permittivity, and the inverse capacitance of its ideal interface, calculated in r²SCAN+rVV10", "check_against_measurements": "The interface capacitance from this method failed its check against measurements, so it is only an ideal, abrupt interface's and shouldn't be taken for a real device's. On six measured capacitors it did worse than guessing, being about 60 m²/F too low for two of amorphous Al₂O₃, for which sapphire stood in, and from 7 too low to 9 too high for the others. The permittivities were far better than guessing, but also missed the bars that were set beforehand: the static one through a few crystals with soft modes, and the electronic one narrowly.", "cell": {"method": "Both lattices are from r²SCAN+rVV10 in VASP, and the electrode is strained to fit the film. This is the pair's smallest fit, whose faces needn't be those that would grow. The learned potential PET-MAD, with D3's dispersion, relaxed 32 placings and chose the endings and how the two lie. r²SCAN+rVV10 in our DFT code then relaxed the stack to 0.01 eV/Å, within any symmetry that it nearly had, and with the electrode's last 3 Å held where that potential left it. The DFT runs have no spin. It wasn't searched for unstable modes, and nothing tests whether the two would react.", "film": {"bulk_lattice_lengths_A": [3.12, 3.12, 4.574], "atoms": 75, "thickness_between_outer_atoms_A": 22.5, "plane_at_the_interface_before_relaxing": "3 H"}, "electrode": {"bulk_lattice_lengths_A": [3.978, 3.978, 3.978], "atoms": 20, "thickness_between_outer_atoms_A": 9.5, "plane_at_the_interface_before_relaxing": "4 Al", "strain_in_the_plane": "−3.9% and −3.9%"}, "shortest_distance_across": "2.68 Å, from the electrode's Al to the film's H"}, "definitions": "The permittivity is along the film's normal. For a film of thickness t, 1/C per area is t/(ε ε₀) plus this one interface's inverse capacitance, and a capacitor's other interface adds its own. t counts from where the film would begin if all its atoms had the density of its middle, and each Å by which that plane is moved into the film adds 11.29/ε m²/F. A negative value only means that the film acts thinner than t. The added oxide thickness is the same quantity in Å of SiO₂. The electrode's imperfect screening is included. A small part of that, the Fermi level's rise within its bands, was worked out from its levels outside the program. Here t counts from 2.30 Å above the electrode's highest atom. Our DFT code's own output counts t from the input's dielectric_boundary, midway between the two sides, and lacks that small part, so it prints another value.", "with_relaxed_ions": {"method": "r²SCAN+rVV10, on 6×6 k-points with 0.15 eV of Gaussian smearing. A charged sheet over the film draws in 3×10¹² electrons per cm², and the values come from a straight line through the potential's change in the film. The ions relax in its field, at 0 K, with the film free along its normal and in shear but clamped in its plane. Constant forces cancel those that the first relaxation left.", "program": "Our DFT code (PAW, 500 eV)", "known_error": "The permittivity was a median of 4% from measurements at room temperature, on 39 crystals, but four of the five measured above 30 came out 18 to 110% too high. The inverse capacitance failed its check, and in trials on about 40 stacks a thicker film, a tighter relaxation or an electrode's finer k-mesh moved it by up to 0.8 m²/F, but for one that then fell into another structure.", "errors_from_the_lines_bend_and_any_leak_alone": {"permittivity": 0.002, "inverse_capacitance_m2_per_F": 0.02}, "static_permittivity": 4.05, "inverse_interface_capacitance_m2_per_F": 4.5, "added_oxide_thickness_A": 1.6}, "with_frozen_ions": {"method": "r²SCAN+rVV10, on 6×6 k-points with 0.15 eV of Gaussian smearing. A charged sheet over the film draws in 3×10¹² electrons per cm², and the values come from a straight line through the potential's change in the film. The ions are frozen.", "program": "Our DFT code (PAW, 500 eV)", "known_error": "The permittivity was 5% too high on average, against 36 measured crystals. This inverse capacitance wasn't compared with measurements. A k-mesh twice as fine moved it by up to 0.3 m²/F on ten electrodes. VASP repeated it within 0.5 on five of the six stacks that had a value in both codes.", "errors_from_the_lines_bend_and_any_leak_alone": {"permittivity": 0.0004, "inverse_capacitance_m2_per_F": 0.008}, "electronic_permittivity": 2.55, "inverse_interface_capacitance_m2_per_F": 5.0, "added_oxide_thickness_A": 1.7}, "bulk_crystal": {"method": "The dielectric response of the film's bulk crystal in r²SCAN+rVV10, along the film's normal, at 0 K and in a fixed cell", "program": "our DFT code", "known_error": "Against measurements, the electronic value was 5% too high on average (41 crystals). The static one was a median of 5% off (43), but up to 60% too high where a mode is soft, and over three times too high in rutile.", "pressure_at_this_lattice_GPa": 1.1, "static_permittivity": 4.1, "electronic_permittivity": 2.56}, "structure": {"about": "As relaxed above. The first 75 atoms are the film's.", "cell_in_the_plane_A": [[0.0, 5.404], [-4.68, -2.702]], "symbols": "H O Mg O H H O Mg O H H O Mg O H H O Mg O H H O Mg O H H O Mg O H H O Mg O H H O Mg O H H O Mg O H H O Mg O H H O Mg O H H O Mg O H H O Mg O H H O Mg O H H O Mg O H Al Al Al Al Al Al Al Al Al Al Al Al Al Al Al Al Al Al Al Al", "positions_A": "-1.56 0.90 40.56; -1.56 0.90 39.60; -3.12 0.00 38.57; -3.12 1.80 37.53; -3.12 1.80 36.57; -1.56 0.90 35.95; -1.56 0.90 34.98; -3.12 0.00 33.94; -3.12 1.80 32.90; -3.12 1.80 31.94; -1.56 0.90 31.33; -1.56 0.90 30.36; -3.12 0.00 29.32; -3.12 1.80 28.28; -3.12 1.80 27.32; -1.56 0.90 26.71; -1.56 0.90 25.74; -3.12 0.00 24.70; -3.12 1.80 23.66; -3.12 1.80 22.70; -1.56 0.90 22.09; -1.56 0.90 21.13; -3.12 0.00 20.08; -3.12 1.80 19.06; -3.12 1.80 18.11; -3.12 3.60 40.56; -3.12 3.60 39.60; -4.68 2.70 38.57; -4.68 -0.90 37.53; -4.68 -0.90 36.57; -3.12 -1.80 35.95; -3.12 -1.80 34.98; 0.00 0.00 33.94; 0.00 1.80 32.90; 0.00 1.80 31.94; -3.12 -1.80 31.33; -3.12 -1.80 30.36; 0.00 0.00 29.32; 0.00 1.80 28.28; 0.00 1.80 27.32; -3.12 -1.80 26.71; -3.12 -1.80 25.74; 0.00 0.00 24.70; 0.00 1.80 23.66; -4.68 -0.90 22.70; -3.12 3.61 22.09; -3.12 -1.80 21.13; 0.00 0.00 20.08; -4.68 -0.90 19.05; 0.00 1.80 18.09; -4.68 0.90 40.56; -4.68 0.90 39.60; -1.56 2.70 38.57; -1.56 4.50 37.53; -1.56 4.50 36.57; -4.68 0.90 35.95; -4.68 0.90 34.98; -1.56 2.70 33.94; -1.56 4.50 32.90; -1.56 4.50 31.94; -4.68 0.90 31.33; -4.68 0.90 30.36; -1.56 2.70 29.32; -1.56 4.50 28.28; -1.56 4.50 27.32; -4.68 0.90 26.71; -4.68 0.90 25.74; -1.56 2.70 24.70; -1.56 4.50 23.66; -1.56 -0.90 22.70; 0.00 3.60 22.09; 0.00 3.60 21.13; -1.56 2.70 20.08; -1.56 -0.90 19.05; -1.56 -0.90 18.09; 0.00 4.50 6.00; -0.78 3.15 8.37; -3.90 0.45 10.73; 0.00 4.50 13.09; -0.78 3.15 15.47; 0.00 1.80 6.00; -0.78 0.45 8.37; -3.90 -2.25 10.73; 0.00 1.80 13.10; -0.78 0.45 15.47; -2.34 3.15 6.00; -3.12 1.80 8.37; -1.56 1.80 10.73; -2.34 3.16 13.09; -3.12 1.80 15.43; -2.34 0.45 6.00; -3.12 -0.90 8.37; -1.56 -0.90 10.73; -2.34 0.45 13.09; -3.12 -0.90 15.47"}, "run_times": ["structure search with the learned potential PET-MAD and D3 (95 atoms): 208 s on 16 vCPUs (Intel Xeon).", "r²SCAN+rVV10 relaxation of the stack in our DFT code (95 atoms): 52 s on 16 vCPUs (AMD EPYC).", "r²SCAN+rVV10 gating of the stack with frozen ions in our DFT code (95 atoms): 101 s on 16 vCPUs (AMD EPYC).", "r²SCAN+rVV10 gating of the stack with relaxed ions in our DFT code (95 atoms): 435 s on 16 vCPUs (AMD EPYC).", "r²SCAN+rVV10 dielectric response of the bulk crystal in our DFT code (5 atoms): 28 s on 16 vCPUs (AMD EPYC)."]}